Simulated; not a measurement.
{"formula": "K2AuInI6", "space_group": "R3", "property": "Mössbauer parameters", "of": {"nucleus": "197Au"}, "method": {"name": "r²SCAN+rVV10", "program": "dft", "known_error": "Those of linear gold(I) were 11 to 38% too small, and those of square-planar gold(III) up to 1.9 mm/s off, most of all where the measured one is near zero."}, "notes": ["Spin–orbit coupling is left out, which can move the gradients at and beside Au, In and I. In our tests it moved some heavy elements' by next to nothing, and Bi's in Bi₂Se₃ by over half.", "The line was fitted to shifts from −1.47 to +2.45 mm/s, so one outside that range may be further off.", "The remaining notes are on the crystal's structure and ground state.", "In our tests on compounds of Rh, Ir, Pd, Pt or Au with oxygen or a halogen, the gap in r²SCAN+rVV10 was typically 30 to 50% narrower than HSE06's, which may itself be too wide.", "With spin–orbit coupling a gap in r²SCAN+rVV10 is usually too narrow, so it needn't be nearer the real one than the gap without."], "caution": "The crystal's structure or ground state is in some doubt; see the notes after the results.", "values": {"sites": {"Au": {"isomer_shift_mm_per_s": null, "quadrupole_splitting_mm_per_s": 4.54, "Vzz_1e21_V_per_m2": 42.8, "asymmetry": 0, "Vzz_axis": "along c"}}}, "structure": {"cell": {"a": 8.254, "c": 19.897}, "sites": [["K", "3a", 0, 0, 0], ["K", "3a", 0, 0, 0.4762], ["Au", "3a", 0, 0, 0.1804], ["In", "3a", 0, 0, 0.7509], ["I", "9b", 0.0292, 0.6066, 0.5191], ["I", "9b", 0.0861, 0.3368, 0.3461]], "relaxed_in": "r²SCAN+rVV10", "starting_structure": "a calculated one from the Alexandria database"}, "ground_state": {"method": "r²SCAN+rVV10", "program": "dft", "energy_above_hull_meV_per_atom": 72, "magnetic_order": "none"}, "notes_on_the_results": {"notes": ["The parameters are for atoms at rest. Velocities are for the γ ray of 77.3 keV. The splitting has the sign of eQVzz, for the ground level's tabulated quadrupole moment Q of +547 mb (Stone, IAEA, INDC(NDS)-0833, 2021).", "At Au the isomer shift comes out as −1.57 mm/s.", "By Löwdin's projections in the DFT code, Au's d orbitals hold 9.85 electrons, and dxy + dx²−y² − (dxz + dyz)/2 − dz² is +0.01, with z along the axis of Vzz. These counts move charge from anions to cations, so they compare only between sites with like neighbours, and to about 0.03 electron. A positive imbalance makes Vzz more positive, but uneven p orbitals, which aren't counted, often outweigh it.", "The isomer shift is against a source in Pt, from the density at the nucleus by a straight line that is fitted to the measured shifts of 12 sites. It misses those by nearly a fifth of their range, so the shift isn't given as a value.", "The remaining notes are on the crystal's structure and ground state.", "The crystal's relaxation moved far from the starting structure."]}, "run_times": {"this_property": ["r²SCAN+rVV10 single point with electric field gradients (10 atoms, 5×5×5 k-mesh): 42 s on 4 vCPUs (Intel Xeon).", "r²SCAN+rVV10 single point (10 atoms, 5×5×5 k-mesh): 82 s on 4 vCPUs (Intel Xeon).", "Together these used 8.3 vCPU-minutes."]}}